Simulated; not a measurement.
{"formula": "ZrCoSi", "space_group": "Pnma", "property": "orbital make-up of the electronic states", "method": {"name": "r²SCAN, with Löwdin's projections of the states", "program": "our DFT code", "known_error": "In our tests on 61 crystals, our DFT code and VASP agreed within 0.05 eV on a centre and 1 point on a share nine times in ten, but another choice of orbitals often changes a share by 10 to 60% of itself, and typically moves a centre by 0.1 eV, or by 0.3 for an early metal's d and 0.7 for a metal's p."}, "notes": ["Our DFT code projects the states on free atoms' orbitals, made orthogonal by Löwdin's method, and our own script averages over energy, so counts and shares are approximate.", "A shell's centre is the mean energy of the middle 80% of its filled states, over all its element's atoms, and its marks are the means around their 10% and 90% points. Its count includes its share of the bonds, so a formally empty shell has one too.", "Energies are from the Fermi level, and states are counted down to −12 eV, or −17 for Zr 4d and Si 3p. A shell may have gaps between its marks, so its centre is a mean and needn't be a level. Weight in a distant band can pull a mark far out, and the centre too.", "Densities of states are of both spins, and are converged to about 5%, except beside narrow peaks and in dips. Those at the Fermi level are averaged over about 0.1 eV, so beside a steep edge they take in its tail.", "The rest of the states lies in shells that aren't named, such as most elements' outer s, or in no orbital, as between the atoms. Most metals' empty p shells aren't projected on, so their neighbours' counts and shares take in part of that weight.", "The remaining notes are on the crystal's structure and ground state.", "r²SCAN can give a metal moments that are too large, or that the real one lacks, and can choose the wrong order."], "caution": "The crystal's structure or ground state is in some doubt; see the notes after the results.", "structure": {"cell": {"a": 6.448, "b": 3.896, "c": 7.056}, "sites": [["Zr", "4c", 0.0013, 0.25, 0.1955], ["Co", "4c", 0.1495, 0.25, 0.5658], ["Si", "4c", 0.2854, 0.25, 0.8948]], "relaxed_in": "r²SCAN", "starting_structure": "a calculated one from the Materials Project"}, "values": {"filled_shells": {"Zr 4d": {"electrons_per_atom": 3.1, "centre_eV": -2.48, "lower_mark_eV": -6.4, "upper_mark_eV": -0.5}, "Co 3d": {"electrons_per_atom": 7.9, "centre_eV": -2.03, "lower_mark_eV": -3.8, "upper_mark_eV": -0.7}, "Si 3p": {"electrons_per_atom": 3.1, "centre_eV": -3.4, "lower_mark_eV": -5.3, "upper_mark_eV": -1.0}}, "states_at_the_fermi_level_per_eV_per_atom": 0.45, "mean_states_per_eV_per_atom_in_ranges_from_the_fermi_level": {"−1.5 to 0 eV": 0.96, "−0.3 to 0 eV": 0.48, "0 to 0.3 eV": 0.47, "0 to 1.5 eV": 0.56}, "shares_at_the_fermi_level_percent": {"Zr 4d": 43, "Co 3d": 40, "Si 3p": 11, "the rest": 6}, "states_at_the_fermi_level_per_eV_per_atom_of_its_element": {"Zr 4d": 0.58, "Co 3d": 0.54, "Si 3p": 0.14}}, "ground_state": {"method": "r²SCAN", "program": "our DFT code", "energy_above_hull_meV_per_atom": 0, "magnetic_order": "ferromagnetic", "kind_of_order_is_decided_in_this_method": false}, "notes_on_the_results": {"notes": ["Within 1.5 eV of the Fermi level the density of states, per eV and atom and averaged over about 0.1 eV, is highest (1.66) at the lower end of that range. Within 1.5 eV of the Fermi level it is lowest (0.43) at +0.95 eV.", "The remaining notes are on the crystal's structure and ground state.", "The magnetic order is undecided, since the lowest states are too close to rank with confidence."]}, "run_times": {"this_property": ["Our DFT code, r²SCAN single point with density of states (12 atoms, 270 k-points, 1,700-point k-mesh for the density of states, spin-polarised): 1.9 min on 16 vCPUs (AMD EPYC)."]}}